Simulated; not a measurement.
{"formula": "CrMnB2", "space_group": "Amm2", "property": "plasma frequency and Fermi velocity", "method": {"name": "r²SCAN", "program": "The DFT code and BoltzTraP2 26.3.1", "known_error": "In our tests on 28 metals, its plasma frequencies missed the measured ones by 13% in the median and were mostly too high, most of all in the magnets Fe and FeSn, at 1.7 and 2.6 times the measured."}, "notes": ["BoltzTraP2 interpolated the bands from 6273 irreducible k-points. The sums over the Fermi surface are at 300 K, without spin–orbit coupling. The plasma frequency is Drude's, unscreened. All electrons are taken to have one mean free path λ, which isn't calculated. Correlations that make electrons heavier are left out.", "These are the figures of the magnetic order that is given, and can change much with that order.", "The remaining notes are on the crystal's structure and ground state.", "r²SCAN puts the magnetic metals Cr, Fe and Co too low in energy beside many of their compounds, so one that has been made can seem unstable, most of all where that element is among its competing phases.", "r²SCAN can give a metal moments that are too large, or that the real one lacks, and can choose the wrong order."], "structure": {"cell": {"a": 2.908, "b": 2.979, "c": 7.732}, "sites": [["Cr", "2a", 0, 0, 0], ["Mn", "2b", 0.5, 0, 0.2867], ["B", "2a", 0, 0, 0.7091], ["B", "2b", 0.5, 0, 0.5757]], "relaxed_in": "r²SCAN", "starting_structure": "a calculated one from the Materials Project"}, "values": {"plasma_frequency_eV": 2.2, "rms_fermi_velocity_1e5_m_per_s": 2.3, "resistivity_times_mean_free_path_1e-16_ohm_m2": 25.4, "lowest_plasma_frequency_eV": 2.16, "highest_plasma_frequency_eV": 2.23, "resistivity_times_mean_free_path_along_best_axis_1e-16_ohm_m2": 24.8, "resistivity_times_mean_free_path_along_worst_axis_1e-16_ohm_m2": 26.0}, "ground_state": {"method": "r²SCAN", "program": "dft", "energy_above_hull_meV_per_atom": 11, "magnetic_order": "antiferromagnetic"}, "notes_on_the_results": {"notes": ["The plasma frequency is 2.23 eV along b, 2.20 along c and 2.16 along a, with a root mean square of 2.20. On their own k-mesh, these sums have 0.29 states per eV and atom at the Fermi level.", "The resistivity times λ is 24.8 × 10⁻¹⁶ Ω m² along c, 25.6 along b and 26.0 along a, with a harmonic mean of 25.4."]}, "run_times": {"this_property": ["r²SCAN single point with band energies, 14 runs (8 atoms, 1,296 k-points, spin-polarised): from 24 s (bands at 320 k-points) to 39 s (bands at 1,045 k-points) on 16 vCPUs (AMD EPYC), summing to 7.5 min.", "BoltzTraP2, band interpolation and Boltzmann transport, 3 runs (8 atoms, 10 bands): from 5 s (328 irreducible k-points) to 24 s (2,343 irreducible k-points) on 4 vCPUs (AMD EPYC), summing to 35 s.", "BoltzTraP2, band interpolation and Boltzmann transport (8 atoms, 10 bands, 6,273 irreducible k-points): 93 s on 32 vCPUs (AMD EPYC).", "Together these used 2.9 vCPU-hours."]}}